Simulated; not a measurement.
{"material": "amorphous Ge₁₉Ga₁₁Te₅₈Se₁₂", "family": "selector and phase-change alloys", "design": {"base": "Te", "second": "Ge", "second_percent": 19, "third": "Ga", "third_percent": 11, "fourth": "Se", "fourth_percent": 12}, "nominal_atomic_percent": {"Ga": 11.0, "Ge": 19.0, "Se": 12.0, "Te": 58.0}, "method": "One cell of this glass, which learned potentials quenched from the melt and DFT then relaxed. One cell's values scatter about the glass's. The melts were cooled under a load, which was chosen to bring six trial glasses near their measured densities. So fast a quench leaves more disorder than a real glass has, and the composition may really crystallise or unmix. VASP then calculated the cells in r²SCAN+rVV10 at one k-point, without spin. A cell counts as relaxed if no force is over 0.15 eV/Å. A learned potential proposes how the ions follow a strain or a field, and directions in which it slides are pinned. That can leave one cell's modulus a fifth too high. The moduli are Voigt's averages, an upper bound. Neighbours are counted within 0.4 Å of the sum of their covalent radii but not across four-membered rings, and their means are over the atoms. The mean bond length averages each kind of bond's median. The formation energy is from the elements' crystals and molecules, whose runs had their own cutoff and k-meshes, with no correction. The electrons' responses are plain r²SCAN's. The spectrum is of independent electrons on a finer mesh, with the empty bands raised by HSE06's shift. Tauc's line is fitted where α is 100,000 to 400,000 per cm. The index is at 1550 nm, from that spectrum alone. The index leaves out the defects' absorption, below the Tauc gap or under 0.25 eV in r²SCAN. A nearly gapless cell's index can be a fifth from the others'.", "check_against_measurements": {"summary": "Against measurements on chalcogenide films and glasses, this method's mean error, and its root-mean-square error in a change, were: density 3% low and 4% (32 cases, and 1 with no value); Young's modulus 14% low and 20% (32 cases); index 7% high and 11% (18 cases); dielectric constant κ 4% high and 24% (8 cases, and 2 with no value); Tauc gap 22% low and 29% (27 cases). Over amorphous materials of all sorts, they were 1% high and 2% for 50 bond lengths, and 1% high and 13% for 53 coordination numbers. Between like materials the Tauc gap did no better than predicting no change. There were too few cases to judge dielectric constant κ. No formation energy or thermal conductivity was compared.", "properties": {"density": {"bar": "met", "least_change_taken_as_resolved": "10%"}, "Young's modulus": {"bar": "missed, with an error in a change of 20%, against a bar of 13% and 44% for predicting no change", "least_change_taken_as_resolved": "22%"}, "refractive index": {"bar": "missed, with an error in a change of 11%, against a bar of 3.5% and 22% for predicting no change", "least_change_taken_as_resolved": "13%"}, "mean bond length": {"bar": "missed, with an error in a change of 2.7% among films, against a bar of 2% and 22% for predicting no change", "least_change_taken_as_resolved": "4%"}, "mean coordination number": {"bar": "missed, with an error in a change of 13% (15% among films), against a bar of 10% and 69% for predicting no change", "least_change_taken_as_resolved": "17%"}}, "failed": {"Tauc gap, between like materials": "an error in a change of 29%, against a bar of 9% and 24% for predicting no change"}}, "atoms_in_the_cell": {"Ga": 12, "Ge": 19, "Se": 12, "Te": 59}, "density_g_per_cm3": 5.235, "youngs_modulus_gpa": 20.997, "mean_coordination": 2.765, "mean_bond_length_angstrom": 2.632, "formation_energy_ev_per_atom": -0.078, "bulk_modulus_gpa": 17.694, "shear_modulus_gpa": 8.062, "failures": [], "structure_from_the_learned_potential": {"cubic_cell_side_angstrom": 14.949, "positions_angstrom": {"Ga": [[1.691, 7.975, 4.982], [0.709, 13.215, 11.15], [13.515, 7.068, 4.723], [12.253, 14.098, 2.13], [1.625, 8.798, 10.173], [14.483, 12.559, 14.388], [4.63, 12.682, 4.076], [13.995, 0.824, 14.383], [0.825, 4.625, 13.18], [14.932, 9.249, 1.598], [8.085, 13.693, 11.285], [4.976, 7.978, 6.304]], "Ge": [[5.291, 14.074, 13.62], [4.018, 12.638, 8.007], [9.982, 10.671, 9.179], [1.321, 0.251, 7.776], [4.802, 8.452, 10.091], [10.465, 13.064, 5.244], [6.33, 6.042, 0.11], [6.814, 5.341, 4.547], [10.425, 0.501, 13.875], [4.642, 1.128, 5.824], [10.492, 2.038, 4.887], [7.467, 3.517, 7.47], [13.249, 10.168, 10.825], [4.239, 8.194, 2.545], [8.241, 11.654, 3.216], [14.575, 6.963, 0.761], [7.533, 13.108, 6.96], [10.525, 5.359, 5.443], [0.884, 3.66, 2.934]], "Se": [[11.263, 7.585, 5.211], [14.596, 14.198, 1.231], [4.502, 0.101, 3.726], [3.439, 10.398, 10.204], [3.098, 9.391, 6.203], [5.461, 11.705, 6.104], [12.448, 12.6, 4.013], [12.07, 2.178, 14.06], [2.777, 6.516, 3.401], [10.864, 13.498, 0.225], [5.086, 8.073, 0.342], [13.796, 14.057, 12.558]], "Te": [[12.141, 3.641, 6.375], [2.801, 14.503, 14.159], [2.116, 12.077, 3.515], [1.897, 11.928, 13.236], [2.41, 14.856, 10.125], [1.737, 12.995, 6.492], [14.395, 11.874, 9.232], [6.382, 8.263, 4.062], [13.602, 5.315, 11.97], [10.988, 11.129, 11.707], [6.864, 2.441, 5.166], [2.213, 3.222, 11.511], [8.875, 9.16, 14.69], [5.389, 5.387, 12.716], [5.946, 11.602, 2.077], [8.202, 12.138, 13.451], [5.302, 4.408, 8.598], [4.351, 5.379, 6.14], [13.67, 5.321, 2.715], [0.119, 9.093, 7.955], [8.431, 3.907, 10.991], [6.774, 14.854, 0.77], [13.647, 0.455, 7.777], [0.233, 3.886, 9.481], [1.883, 6.523, 14.541], [10.036, 10.201, 2.0], [13.342, 1.948, 10.076], [0.175, 9.15, 12.331], [0.286, 6.424, 6.662], [9.59, 4.211, 3.335], [9.971, 8.329, 10.906], [9.052, 10.833, 5.615], [5.556, 11.514, 13.189], [6.409, 8.098, 12.107], [2.989, 6.597, 9.984], [6.111, 4.166, 1.891], [8.444, 5.902, 6.939], [2.577, 10.154, 1.487], [10.402, 14.86, 11.291], [2.352, 2.297, 6.472], [13.159, 10.531, 0.198], [6.574, 8.528, 8.221], [8.736, 14.192, 3.664], [0.614, 2.812, 0.224], [12.462, 8.338, 9.174], [4.473, 2.655, 13.56], [14.556, 9.435, 4.182], [12.493, 6.692, 14.153], [6.064, 0.387, 11.494], [8.904, 6.413, 0.206], [3.579, 3.205, 1.158], [12.301, 1.689, 2.855], [5.491, 0.053, 7.993], [8.918, 2.005, 9.038], [10.429, 5.556, 10.092], [8.308, 1.864, 14.627], [10.491, 14.113, 7.563], [14.757, 1.585, 4.209], [7.468, 11.854, 9.499]]}}, "structure_relaxed_by_dft": {"cubic_cell_side_angstrom": 15.025, "positions_angstrom": {"Ga": [[1.696, 8.021, 4.942], [0.607, 13.258, 11.168], [13.609, 7.028, 4.721], [12.265, 14.163, 2.13], [1.623, 8.839, 10.227], [14.448, 12.592, 14.418], [4.599, 12.853, 4.026], [14.013, 0.78, 14.431], [0.978, 4.548, 13.255], [15.005, 9.281, 1.537], [8.082, 13.914, 11.393], [4.986, 8.111, 6.26]], "Ge": [[5.209, 14.122, 13.726], [4.004, 12.636, 8.031], [9.975, 11.267, 8.816], [1.343, 0.288, 7.811], [4.896, 8.458, 10.146], [10.541, 12.927, 5.344], [6.388, 6.134, 0.276], [6.849, 5.431, 4.577], [10.461, 0.586, 13.972], [4.635, 1.218, 5.844], [10.635, 1.95, 5.072], [7.503, 3.585, 7.53], [13.16, 10.167, 10.79], [4.197, 8.292, 2.531], [8.273, 11.782, 3.255], [14.7, 6.961, 0.712], [7.408, 13.276, 6.915], [10.585, 5.326, 5.552], [0.889, 3.605, 2.947]], "Se": [[11.339, 7.527, 5.166], [14.607, 14.22, 1.2], [4.42, 0.207, 3.727], [3.487, 10.376, 10.394], [3.107, 9.525, 6.054], [5.448, 11.856, 6.061], [12.451, 12.57, 3.953], [12.148, 2.225, 14.175], [2.756, 6.56, 3.335], [10.874, 13.621, 0.196], [5.101, 8.143, 0.341], [13.771, 14.115, 12.601]], "Te": [[12.287, 3.662, 6.462], [2.728, 14.481, 14.309], [2.074, 12.165, 3.596], [1.777, 11.941, 13.235], [2.392, 14.848, 10.164], [1.704, 13.084, 6.514], [14.33, 11.913, 9.244], [6.38, 8.338, 3.992], [13.928, 5.443, 11.942], [10.831, 11.11, 11.497], [6.87, 2.491, 5.2], [2.396, 3.167, 11.57], [8.928, 9.194, 14.816], [5.717, 5.373, 12.88], [5.978, 11.743, 2.067], [8.194, 12.319, 13.528], [5.295, 4.468, 8.585], [4.391, 5.485, 6.124], [13.781, 5.324, 2.685], [0.1, 9.156, 8.006], [8.62, 3.87, 11.054], [6.82, 14.886, 0.754], [13.788, 0.53, 7.993], [0.458, 3.943, 9.539], [1.936, 6.551, 14.555], [10.147, 10.47, 1.893], [13.513, 2.183, 10.228], [0.072, 9.241, 12.343], [0.332, 6.496, 6.676], [9.607, 4.026, 3.522], [10.223, 7.92, 11.064], [8.99, 10.778, 5.637], [5.572, 11.594, 13.194], [6.785, 7.957, 11.92], [3.027, 6.654, 10.068], [6.046, 4.197, 1.981], [8.53, 5.952, 7.056], [2.566, 10.273, 1.496], [10.419, 0.024, 11.378], [2.364, 2.373, 6.541], [13.159, 10.519, 0.122], [6.55, 8.787, 8.171], [8.832, 14.294, 3.901], [0.598, 2.766, 0.205], [12.415, 8.284, 9.12], [4.548, 2.741, 13.759], [14.592, 9.427, 4.127], [12.622, 6.494, 14.22], [5.985, 0.462, 11.643], [8.947, 6.536, 0.583], [3.476, 3.239, 1.241], [12.371, 1.656, 2.936], [5.425, 0.041, 8.005], [8.919, 1.987, 9.058], [10.845, 5.284, 10.268], [8.341, 1.906, 14.765], [10.762, 13.731, 7.808], [14.845, 1.537, 4.254], [7.464, 12.116, 9.524]]}}, "run_times": ["melt and quench on a learned NEP in LAMMPS, and an anneal on PET-MAD-S 1.6, 6 runs (98 to 102 atoms): 867 to 1,553 s each on 4 vCPUs (AMD EPYC, Intel Xeon).", "r²SCAN+rVV10 relaxation in VASP, 6 runs (98 to 102 atoms): 784 to 1,822 s each on 16 vCPUs (AMD EPYC).", "r²SCAN response to a field in VASP, with no result, 2 runs: 93 to 129 s each on 16 vCPUs (AMD EPYC, Intel Xeon).", "r²SCAN+rVV10 elastic constants in VASP, 6 runs (98 to 102 atoms): 916 to 1,782 s each on 16 vCPUs (AMD EPYC, Intel Xeon).", "HSE06 levels in VASP, 4 runs (98 to 102 atoms): 257 to 379 s each on 16 vCPUs (AMD EPYC).", "r²SCAN optical spectrum in VASP, 4 runs (98 to 102 atoms): 720 to 1,036 s each on 16 vCPUs (AMD EPYC, Intel Xeon).", "r²SCAN response to a field in VASP, 2 runs (98 to 102 atoms): 2,437 to 2,774 s each on 16 vCPUs (AMD EPYC, Intel Xeon).", "r²SCAN+rVV10 force constants in VASP, 2 runs (98 to 102 atoms): 765 to 1,527 s each on 16 vCPUs (AMD EPYC)."]}